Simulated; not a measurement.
{"formula": "Ba3PTe", "space_group": "P2_1/m", "property": "Bader charges", "method": {"name": "r²SCAN+rVV10, with Bader's analysis of the density", "program": "our DFT code", "known_error": "In our tests on over 100 crystals, our DFT code's and VASP's mean charges of an element differed by 0.01 e in the median, and by about 0.3 e at most, in perchlorates, where our DFT code's match a calculation with all the electrons."}, "notes": ["Sites are numbered by element in the order of the structure's list, and are given only where an element's atoms differ by 0.05 e or more.", "A Bader charge is not an oxidation state: in a salt it's usually smaller, and in an alloy it also counts how the atoms share the space.", "Our own script averages the atoms' charges, and gives any maximum of the density on a bond between two like atoms of a non-metal or metalloid to those atoms.", "Electrons between the atoms, as in an electride, count as an atom's unless the density has a maximum there.", "The values leave out spin–orbit coupling.", "The remaining notes are on the crystal's structure and ground state.", "r²SCAN+rVV10 can give a metal moments that are too large, or that the real one lacks, and can choose the wrong order."], "caution": "The crystal's structure or ground state is in some doubt; see the notes after the results.", "values": {"mean_charges_e": {"Ba": 1.14, "P": -1.92, "Te": -1.5}, "charges_of_unlike_sites_e": {"Ba1": 1.29, "Ba2": 0.81, "Ba3": 1.31}, "mean_basin_volumes_Å3": {"Ba": 39.0, "P": 44.6, "Te": 56.9}}, "structure": {"cell": {"a": 9.867, "b": 4.621, "c": 9.888, "beta": 104.3}, "sites": [["Ba", "2e", 0.0603, 0.25, 0.3408], ["Ba", "2e", 0.2544, 0.25, 0.9975], ["Ba", "2e", 0.614, 0.25, 0.35], ["P", "2e", 0.1717, 0.25, 0.6757], ["Te", "2e", 0.6761, 0.25, 0.7187]], "relaxed_in": "r²SCAN+rVV10", "starting_structure": "a calculated one from the Alexandria database"}, "ground_state": {"method": "r²SCAN+rVV10", "program": "our DFT code", "energy_above_hull_meV_per_atom": 68, "magnetic_order": "ferromagnetic", "kind_of_order_is_decided_in_this_method": false}, "notes_on_the_results": {"notes": ["The remaining notes are on the crystal's structure and ground state.", "The magnetic order is undecided, since a rougher run with opposed spins, which are slight within the atomic spheres, ended near or below parallel spins and wasn't followed up."]}, "run_times": {"this_property": ["Our DFT code, r²SCAN+rVV10 single point with Bader charges (10 atoms, 192 k-points, spin-polarised): 82 s on 16 vCPUs (AMD EPYC)."]}}